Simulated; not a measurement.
{"formula": "Mg2NiPd", "space_group": "P4/mmm", "property": "electric field gradients and quadrupole couplings", "method": {"name": "r²SCAN", "program": "our DFT code", "known_error": "In our tests on 74 crystals, 83 quadrupole couplings of various elements lay typically 10% from the measured ones, and within 25% four times in five, though small ones can be far off."}, "notes": ["The gradients are for atoms at rest. Vzz is the tensor's principal value of largest size. A coupling is the size of eQVzz/h, for the isotope's tabulated quadrupole moment Q (Stone, IAEA, INDC(NDS)-0833, 2021).", "The gradient at Pd is what is left of large parts that cancel. In our repeats of gradients over 0.3 × 10²¹ V/m² that passed our other checks, our DFT code's and VASP's sizes differed by over a quarter at 3 of 36 sites of Pd and 12 of 55 of Pt.", "The gradient at Ni is less sure than the known error says. In our repeats of gradients over 0.3 × 10²¹ V/m² that passed our other checks, our DFT code's and VASP's sizes differed by over a quarter at 17 of 48 sites of Ni and 12 of 44 of Ir, against 4% of all others."], "caution": "Some of these results are doubtful; see the notes after them.", "values": {"sites": {"Mg": {"Vzz_1e21_V_per_m2": -0.4, "asymmetry": 0.51, "Vzz_axis": "along c", "isotope": "25Mg", "quadrupole_coupling_size_MHz": 1.91, "highest_NQR_line_MHz": 0.546}, "Ni": {"Vzz_1e21_V_per_m2": 0.92, "asymmetry": 0.0, "isotope": "61Ni", "quadrupole_coupling_size_MHz": 3.6, "highest_NQR_line_MHz": 1.8}, "Pd": {"Vzz_1e21_V_per_m2": 3.51, "asymmetry": 0.0, "isotope": "105Pd", "quadrupole_coupling_size_MHz": 56.0, "highest_NQR_line_MHz": 16.8}}}, "structure": {"cell": {"a": 4.222, "c": 3.308}, "sites": [["Mg", "2e", 0, 0.5, 0.5], ["Ni", "1a", 0, 0, 0], ["Pd", "1c", 0.5, 0.5, 0]], "relaxed_in": "r²SCAN", "starting_structure": "a calculated one from the Alexandria database"}, "ground_state": {"method": "r²SCAN", "program": "our DFT code", "energy_above_hull_meV_per_atom": 52, "magnetic_order": "none"}, "notes_on_the_results": {"notes": ["At Ni and Pd, a coarser mesh of k-points may change the gradient by up to a quarter, or by 0.04 × 10²¹ V/m² where it is small."]}, "run_times": {"this_property": ["Our DFT code, r²SCAN single point with electric field gradients (4 atoms, 16,606 k-points): 16 s on 16 vCPUs (AMD EPYC).", "Our DFT code, r²SCAN single point with electric field gradients (4 atoms, 6,656 k-points): 25 s on 4 vCPUs (AMD EPYC).", "Together these used 5.9 vCPU-minutes."]}}